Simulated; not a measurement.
{"formula": "Li5S2Cl", "space_group": "P2_1/c", "property": "Bader charges", "method": {"name": "r²SCAN, with Bader's analysis of the density", "program": "our DFT code", "known_error": "In our tests on over 100 crystals, our DFT code's and VASP's mean charges of an element differed by 0.01 e in the median, and by about 0.3 e at most, in perchlorates, where our DFT code's match a calculation with all the electrons."}, "notes": ["A Bader charge is not an oxidation state: in a salt it's usually smaller, and in an alloy it also counts how the atoms share the space.", "Our own script averages the atoms' charges, and gives any maximum of the density on a bond between two like atoms of a non-metal or metalloid to those atoms.", "The remaining notes are on the crystal's structure and ground state.", "The gap in r²SCAN is typically 20 to 30% too narrow, by our tests."], "structure": {"cell": {"a": 9.977, "b": 7.819, "c": 6.978, "beta": 105.88}, "sites": [["Li", "4e", 0.0171, 0.1312, 0.1933], ["Li", "4e", 0.2315, 0.1316, 0.652], ["Li", "4e", 0.2427, 0.6148, 0.6481], ["Li", "4e", 0.4063, 0.125, 0.0419], ["Li", "4e", 0.4252, 0.6277, 0.0556], ["S", "4e", 0.1519, 0.1249, 0.9441], ["S", "4e", 0.499, 0.1237, 0.7479], ["Cl", "4e", 0.1764, 0.6295, 0.9546]], "relaxed_in": "r²SCAN", "starting_structure": "a calculated one from the Alexandria database"}, "values": {"mean_charges_e": {"Li": 0.89, "S": -1.74, "Cl": -0.95}, "mean_basin_volumes_Å3": {"Li": 3.6, "S": 39.2, "Cl": 34.4}}, "ground_state": {"method": "r²SCAN", "program": "our DFT code", "energy_above_hull_meV_per_atom": 43, "magnetic_order": "none"}, "run_times": {"this_property": ["Our DFT code, r²SCAN single point with Bader charges (32 atoms, 72 k-points): 22 s on 16 vCPUs (Intel Xeon)."]}}